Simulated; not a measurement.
{"material": "MoS₂ on WSi₂N₄", "family": "stacked monolayers of unlike semiconductors", "design": {"first": "WSi2N4", "second": "MoS2"}, "what": "The band offsets of one monolayer on another. The barrier for an electron is the second sheet's conduction edge less the first's, and for a hole the first's valence edge less the second's. Where a sheet's two faces are of different elements, the one named last faces the other sheet. A polar sheet's free structure may be given either way up. No sheet's stability was tested. Structures are Cartesian, in Å.", "method": "Each free sheet is relaxed in r²SCAN+rVV10 within its structure type, after a rough relaxation in PBEsol. Its band edges against the vacuum are HSE06's, with r²SCAN's shift by spin–orbit coupling. A slightly strained common cell, relaxed in r²SCAN+rVV10, adds the dipole that joining makes. It stands for a twisted or incommensurate stack, on which the spacing and binding depend. The sheets' mixing of states and screening of each other are left out, as are excitons, and an alloy is one ordered cell. All is in VASP, without spin polarisation.", "check_against_measurements": {"summary": "No barrier for electrons was scored against a measurement in this family. Five between dichalcogenides of Mo, W or Pt were missed by 0.07 eV on average (Baranowski 2017, Li 2021, Catanzaro 2023, Zhao 2024, Zhang 2025). The one that was found for another sheet, from MoS₂ into BN, is converted from two measurements for holes that disagree (Xing 2020, Huberich 2026), and the calculation is 1.3 eV under their mean. The barrier for holes failed its check, mostly through doubtful measurements that it missed by up to 2.8 eV, as from WSe₂ into SnS₂ (Zribi 2019). It was 0.4 to 0.5 eV too small into BN from three dichalcogenides (Ulstrup 2019, Sushko 2020, Magorrian 2022), and 0.4 too large from MoSe₂ into PbI₂ (Xiao 2020). From WS₂ into GaS it is 0.97 eV, against 0.58 for stoichiometric GaS and 0.92 for a sulphur-poor film (Lu 2021). The least change below is a guess from those misses. No binding energy was checked.", "properties": {"barrier for electrons": {"bar": "unchecked", "least_change_taken_as_resolved": "0.6 eV"}}, "failed": {"barrier for holes": "an error in a change of 1.12 eV, against a bar of 0.35 and 1.07 for predicting no change, mostly through three doubtful measurements among nine"}}, "caution": "Some of these results are doubtful; see the notes after them.", "first": {"name": "WSi2N4", "formula": "WSi2N4", "structure_type": "seven planes, like MoSi₂N₄", "edges_against_the_facing_vacuum_eV": {"r2SCAN": {"valence": -5.199, "conduction": -2.913}, "HSE06": {"valence": -5.583, "conduction": -2.824}, "HSE06_with_spin_orbit_shift": {"valence": -5.598, "conduction": -2.868}}, "edges_in_this_cell's_zone": ["Γ", "K"], "gap_eV": 2.73, "least_direct_gap_eV": 2.76, "vacuum_rise_from_far_to_facing_side_eV": 0.0, "before_relaxing": {"symbols": ["N", "Si", "N", "W", "N", "Si", "N"], "cell": [[2.9484, 0.0, 0.0], [-1.4742, 2.553389, 0.0], [0.0, 0.0, 21.318539]], "positions": [[1.4742, 0.85113, 7.0], [0.0, 1.70226, 7.643982], [0.0, 1.70226, 9.463982], [0.0, 0.0, 10.659269], [0.0, 1.70226, 11.854557], [0.0, 1.70226, 13.674557], [1.4742, 0.85113, 14.318539]]}, "relaxed": {"symbols": ["N", "Si", "N", "W", "N", "Si", "N"], "cell": [[2.895136, 0.0, 0.0], [-1.447568, 2.507261, 0.0], [0.0, 0.0, 20.969224]], "positions": [[1.447568, 0.835754, 7.0], [0.0, 1.671507, 7.492922], [0.0, 1.671507, 9.227917], [0.0, -0.0, 10.484612], [0.0, 1.671507, 11.741307], [0.0, 1.671507, 13.476302], [1.447568, 0.835754, 13.969224]]}}, "second": {"name": "MoS2", "formula": "MoS2", "structure_type": "trigonal prisms, like MoS₂", "edges_against_the_facing_vacuum_eV": {"r2SCAN": {"valence": -6.111, "conduction": -4.344}, "HSE06": {"valence": -6.361, "conduction": -4.207}, "HSE06_with_spin_orbit_shift": {"valence": -6.286, "conduction": -4.212}}, "edges_in_this_cell's_zone": ["K", "K"], "gap_eV": 2.074, "least_direct_gap_eV": 2.074, "vacuum_rise_from_far_to_facing_side_eV": 0.0, "before_relaxing": {"symbols": ["S", "Mo", "S"], "cell": [[3.1571, 0.0, 0.0], [-1.57855, 2.734129, 0.0], [0.0, 0.0, 17.153204]], "positions": [[-0.0, 1.822753, 7.0], [0.0, 0.0, 8.576602], [-0.0, 1.822753, 10.153204]]}, "relaxed": {"symbols": ["S", "Mo", "S"], "cell": [[3.174149, 0.0, 0.0], [-1.587075, 2.748894, 0.0], [0.0, 0.0, 17.111484]], "positions": [[-0.0, 1.832596, 7.0], [-0.0, 0.0, 8.555742], [-0.0, 1.832596, 10.111484]]}}, "alignment": "type II, with electrons in MoS₂ and holes in WSi₂N₄, 1.55 eV apart", "barriers_from_first_into_second_eV": {"electron": -1.183, "hole": 0.526}, "stack": {"principal_strains": [[-0.0249, -0.0249], [0.0269, 0.0269]], "spacing_A": 3.246, "rigid_binding_meV_per_A2": 19.45, "rise_of_second_sheet_by_the_dipole_eV": 0.161, "before_relaxing": {"symbols": ["N", "Si", "N", "W", "N", "Si", "N", "N", "Si", "N", "W", "N", "Si", "N", "N", "Si", "N", "W", "N", "Si", "N", "N", "Si", "N", "W", "N", "Si", "N", "S", "Mo", "S", "S", "Mo", "S", "S", "Mo", "S"], "cell": [[5.645924, 0.0, 0.0], [-2.822962, 4.889514, 0.0], [0.0, 0.0, 27.275708]], "positions": [[1.411481, 0.814919, 7.0], [0.0, 1.629838, 7.492922], [0.0, 1.629838, 9.227917], [0.0, 0.0, 10.484612], [0.0, 1.629838, 11.741307], [0.0, 1.629838, 13.476302], [1.411481, 0.814919, 13.969224], [0.0, 3.259676, 7.0], [-1.411481, 4.074594, 7.492922], [-1.411481, 4.074594, 9.227917], [-1.411481, 2.444757, 10.484612], [-1.411481, 4.074594, 11.741307], [-1.411481, 4.074594, 13.476302], [0.0, 3.259676, 13.969224], [4.234443, 0.814919, 7.0], [2.822962, 1.629838, 7.492922], [2.822962, 1.629838, 9.227917], [2.822962, 0.0, 10.484612], [2.822962, 1.629838, 11.741307], [2.822962, 1.629838, 13.476302], [4.234443, 0.814919, 13.969224], [2.822962, 3.259676, 7.0], [1.411481, 4.074594, 7.492922], [1.411481, 4.074594, 9.227917], [1.411481, 2.444757, 10.484612], [1.411481, 4.074594, 11.741307], [1.411481, 4.074594, 13.476302], [2.822962, 3.259676, 13.969224], [2.191974, 0.17, 20.275708], [3.132962, 1.799838, 18.719966], [2.191974, 0.17, 17.164224], [-0.630988, 1.799838, 20.275708], [0.31, 3.429676, 18.719966], [-0.630988, 1.799838, 17.164224], [2.191974, 3.429676, 20.275708], [0.31, 0.17, 18.719966], [2.191974, 3.429676, 17.164224]]}, "relaxed": {"symbols": ["N", "Si", "N", "W", "N", "Si", "N", "N", "Si", "N", "W", "N", "Si", "N", "N", "Si", "N", "W", "N", "Si", "N", "N", "Si", "N", "W", "N", "Si", "N", "S", "Mo", "S", "S", "Mo", "S", "S", "Mo", "S"], "cell": [[5.645924, 0.0, 0.0], [-2.822962, 4.889514, 0.0], [0.0, 0.0, 27.36376]], "positions": [[1.41133, 0.814904, 7.000015], [-0.000115, 1.629781, 7.523108], [-0.000226, 1.629744, 9.252526], [-0.000112, 0.0001, 10.530794], [-0.001248, 1.630423, 11.810521], [-0.002375, 1.630706, 13.53937], [1.409565, 0.816693, 14.05831], [-0.000114, 3.259639, 7.000439], [-1.41167, 4.074572, 7.522941], [-1.41185, 4.074654, 9.252205], [-1.411708, 2.444853, 10.530197], [-1.410159, 4.075149, 11.80872], [-1.409697, 4.075991, 13.536403], [0.000482, 3.260685, 14.063629], [4.234322, 0.814872, 7.000216], [2.82281, 1.629855, 7.522883], [2.822717, 1.630016, 9.252139], [2.823087, -0.000115, 10.52933], [2.822971, 1.628741, 11.808343], [2.822671, 1.628608, 13.535705], [4.232742, 0.813066, 14.061305], [2.822848, 3.259643, 7.0], [1.411436, 4.074528, 7.522993], [1.411781, 4.074341, 9.252292], [1.411163, 2.444577, 10.530568], [1.410869, 4.074457, 11.809372], [1.412142, 4.073504, 13.537577], [2.82575, 3.258766, 14.052574], [2.191175, 0.17228, 20.363326], [3.133474, 1.799619, 18.831505], [2.197361, 0.164652, 17.303599], [-0.632645, 1.798762, 20.363014], [0.309429, 3.429574, 18.838473], [-0.625811, 1.802738, 17.302548], [2.193527, 3.430169, 20.36376], [0.310706, 0.170473, 18.832459], [2.184834, 3.430872, 17.308136]]}}, "notes_on_the_results": {"warnings": ["One barrier is too near zero for this method to settle the type of alignment."]}, "run_times": ["r²SCAN+rVV10 relaxation of a free sheet in VASP, on 11×11 k-points (7 atoms): 219 s on 16 vCPUs (AMD EPYC).", "r²SCAN and HSE06 bands of a free sheet in VASP, on 18×18 k-points, 2 runs (3 to 7 atoms): 207 to 476 s each on 16 vCPUs (AMD EPYC, Intel Xeon).", "r²SCAN bands of a free sheet with spin–orbit coupling in VASP, on 36×36 k-points, 2 runs (3 to 7 atoms): 238 to 925 s each on 16 vCPUs (AMD EPYC).", "r²SCAN+rVV10 relaxation of a free sheet in VASP, on 10×10 k-points (3 atoms): 214 s on 16 vCPUs (AMD EPYC).", "r²SCAN+rVV10 search for the stack's spacing in VASP, on 4×4 k-points (37 atoms): 1,516 s on 16 vCPUs (AMD EPYC).", "r²SCAN+rVV10 relaxation of the stack in VASP, on 4×4 k-points (37 atoms): 1,226 s on 16 vCPUs (AMD EPYC).", "r²SCAN+rVV10 energy and dipole of the stack in VASP, on 4×4 k-points (37 atoms): 207 s on 16 vCPUs (AMD EPYC).", "r²SCAN+rVV10 energy and dipole of the stack's lower sheet in VASP, on 4×4 k-points (28 atoms): 269 s on 16 vCPUs (Intel Xeon).", "r²SCAN+rVV10 energy and dipole of the stack's upper sheet in VASP, on 4×4 k-points (9 atoms): 172 s on 16 vCPUs (AMD EPYC)."]}